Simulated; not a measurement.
{"formula": "Ba2MgIn6", "space_group": "P-3m1", "property": "electric field gradients and quadrupole couplings", "method": {"name": "r²SCAN", "program": "dft", "known_error": "In our tests on 74 crystals, 83 quadrupole couplings of various elements lay typically 10% from the measured ones, and within 25% four times in five, though small ones can be far off."}, "notes": ["The gradients are for atoms at rest. Vzz is the tensor's principal value of largest size. A coupling is the size of eQVzz/h, for the isotope's tabulated quadrupole moment Q (Stone, IAEA, INDC(NDS)-0833, 2021).", "Spin–orbit coupling is left out, which can move the gradients at and beside In. In our tests it moved some heavy elements' by next to nothing, and Bi's in Bi₂Se₃ by over half."], "caution": "Some of these results are doubtful; see the notes after them.", "values": {"sites": {"Ba": {"Vzz_1e21_V_per_m2": 0.83, "asymmetry": 0.0, "isotope": "137Ba", "quadrupole_coupling_size_MHz": 4.71, "highest_NQR_line_MHz": 2.36}, "Mg": {"Vzz_1e21_V_per_m2": -0.3, "asymmetry": 0.0, "isotope": "25Mg", "quadrupole_coupling_size_MHz": 1.46, "highest_NQR_line_MHz": 0.438}, "In": {"Vzz_1e21_V_per_m2": -9.15, "asymmetry": 0.77, "Vzz_axis": "at 40° to its shortest bond (to In)", "isotope": "115In", "quadrupole_coupling_size_MHz": 171, "highest_NQR_line_MHz": 27.0}}}, "structure": {"cell": {"a": 6.747, "c": 6.799}, "sites": [["Ba", "2d", "1/3", "2/3", 0.1409], ["Mg", "1a", 0, 0, 0], ["In", "6i", 0.1754, 0.8246, 0.663]], "relaxed_in": "r²SCAN", "starting_structure": "a calculated one from the Alexandria database"}, "ground_state": {"method": "r²SCAN", "program": "dft", "energy_above_hull_meV_per_atom": 59, "magnetic_order": "none"}, "notes_on_the_results": {"notes": ["By Löwdin's projections, In's p orbital along the axis of Vzz holds 0.80 electrons, and the two across it 0.64 each on average. These counts move charge from anions to cations, so they compare only between sites with like neighbours, and to about 0.03 electron. In our tests an imbalance of under 0.2 electron followed the gradient poorly.", "At Ba and Mg, a coarser mesh of k-points may change the gradient by up to a quarter, or by 0.04 × 10²¹ V/m² where it is small."]}, "run_times": {"this_property": ["r²SCAN single point with electric field gradients, 2 runs (9 atoms): 10 s (900 k-points) and 17 s (1,440 k-points) on 16 vCPUs.", "r²SCAN single point (9 atoms, 486 k-points): 31 s on 4 vCPUs (AMD EPYC).", "Together these used 9.3 vCPU-minutes."]}}